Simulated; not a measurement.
{"formula": "Cu3Ag", "space_group": "P4/mmm", "property": "orbital make-up of the electronic states", "method": {"name": "r²SCAN, with Löwdin's projections of the states", "program": "our DFT code", "known_error": "In our tests on 61 crystals, our DFT code and VASP agreed within 0.05 eV on a centre and 1 point on a share nine times in ten, but another choice of orbitals often changes a share by 10 to 60% of itself, and typically moves a centre by 0.1 eV, or by 0.3 for an early metal's d and 0.7 for a metal's p."}, "notes": ["Our DFT code projects the states on free atoms' orbitals, made orthogonal by Löwdin's method, and our own script averages over energy, so counts and shares are approximate.", "A shell's centre is the mean energy of the middle 80% of its filled states, over all its element's atoms, and its marks are the means around their 10% and 90% points. Its count includes its share of the bonds, so a formally empty shell has one too.", "Energies are from the Fermi level, and states are counted down to −12 eV. A shell may have gaps between its marks, so its centre is a mean and needn't be a level. Weight in a distant band can pull a mark far out, and the centre too.", "Densities of states are of both spins, and are converged to about 5%, except beside narrow peaks and in dips. Those at the Fermi level are averaged over about 0.1 eV, so beside a steep edge they take in its tail."], "caution": "Some of these results are doubtful; see the notes after them.", "structure": {"cell": {"a": 2.725, "c": 13.942}, "sites": [["Cu", "1a", 0, 0, 0], ["Cu", "1b", 0, 0, 0.5], ["Cu", "2g", 0, 0, 0.2248], ["Cu", "2h", 0.5, 0.5, 0.1124], ["Ag", "2h", 0.5, 0.5, 0.3627]], "relaxed_in": "r²SCAN", "starting_structure": "a calculated one from the Open Quantum Materials Database"}, "values": {"filled_shells": {"Cu 3d": {"electrons_per_atom": 9.8, "centre_eV": -2.83, "lower_mark_eV": -4.4, "upper_mark_eV": -1.8}, "Ag 4d": {"electrons_per_atom": 9.8, "centre_eV": -5.25, "lower_mark_eV": -6.5, "upper_mark_eV": -3.2}}, "states_at_the_fermi_level_per_eV_per_atom": 0.28, "mean_states_per_eV_per_atom_in_ranges_from_the_fermi_level": {"−1.5 to 0 eV": 0.32, "−0.3 to 0 eV": 0.29, "0 to 0.3 eV": 0.27, "0 to 1.5 eV": 0.26}, "shares_at_the_fermi_level_percent": {"Cu 3d": 25, "Ag 4d": 4, "the rest": 71}, "states_at_the_fermi_level_per_eV_per_atom_of_its_element": {"Cu 3d": 0.092, "Ag 4d": 0.05}}, "ground_state": {"method": "r²SCAN", "program": "our DFT code", "energy_above_hull_meV_per_atom": 80, "magnetic_order": "none"}, "notes_on_the_results": {"notes": ["Within 1.5 eV of the Fermi level the density of states, per eV and atom and averaged over about 0.1 eV, is highest (0.71) at the lower end of that range. Within 1.5 eV of the Fermi level it is lowest (0.24) at the upper end of that range.", "The rest of the states lies in shells that aren't named, such as most elements' outer s, or in no orbital, as between the atoms. At the Fermi level it is so large that the named shells are a poor description. Most metals' empty p shells aren't projected on, so their neighbours' counts and shares take in part of that weight.", "The remaining notes are on the crystal's structure and ground state.", "Another structure of this formula, one from OQMD in space group P4/nmm, lies 22 meV per atom below the crystal."]}, "run_times": {"this_property": ["Our DFT code, r²SCAN single point with density of states (8 atoms, 507 k-points, 2,880-point k-mesh for the density of states): 13 s on 16 vCPUs (AMD EPYC)."]}}